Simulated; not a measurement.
{"formula": "Na3Ca(CO3)(PO4)", "space_group": "P2_1/m", "property": "orbital make-up of the electronic states", "method": {"name": "r²SCAN, with Löwdin's projections of the states", "program": "our DFT code", "known_error": "In our tests on 61 crystals, our DFT code and VASP agreed within 0.05 eV on a centre and 1 point on a share nine times in ten, but another choice of orbitals often changes a share by 10 to 60% of itself, and typically moves a centre by 0.1 eV, or by 0.3 for an early metal's d and 0.7 for a metal's p."}, "notes": ["Our DFT code projects the states on free atoms' orbitals, made orthogonal by Löwdin's method, and our own script averages over energy, so counts and shares are approximate.", "A shell's centre is the mean energy of the middle 80% of its filled states, over all its element's atoms, and its marks are the means around their 10% and 90% points. Its count includes its share of the bonds, so a formally empty shell has one too.", "What a shell has below the lowest energy that is counted, as in the 2s bands of N, O and F, is left out, so its count can be short.", "Energies are from the valence-band top, and states are counted down to −12 eV. A shell may have gaps between its marks, so its centre is a mean and needn't be a level. Weight in a distant band can pull a mark far out, and the centre too.", "The shares of the highest filled and the lowest empty state are means over any states that are degenerate with them. Those within 0.3 eV can differ, since a flatter band nearby can outweigh that state.", "The empty d shell of Ca is projected on for the shares, and not for the counts.", "The d shell of Ca is wide enough to take in part of the neighbours' states, so its weight in the filled states can be too high.", "The remaining notes are on the crystal's structure and ground state.", "The gap in r²SCAN is typically 20 to 30% too narrow, by our tests."], "caution": "Some of these results are doubtful; see the notes after them.", "structure": {"cell": {"a": 5.075, "b": 6.999, "c": 9.154, "beta": 90.54}, "sites": [["Na", "2e", 0.2394, 0.25, 0.4165], ["Na", "4f", 0.2405, 0.5018, 0.7503], ["Ca", "2e", 0.7665, 0.25, 0.8681], ["C", "2e", 0.7413, 0.25, 0.5611], ["P", "2e", 0.311, 0.25, 0.0965], ["O", "2e", 0.2234, 0.25, 0.9335], ["O", "2e", 0.5282, 0.25, 0.637], ["O", "2e", 0.6155, 0.25, 0.0994], ["O", "2e", 0.7286, 0.25, 0.4209], ["O", "2e", 0.9678, 0.25, 0.6266], ["O", "4f", 0.2113, 0.0724, 0.1789]], "relaxed_in": "r²SCAN", "starting_structure": "a calculated one from the Materials Project"}, "values": {"filled_shells": {"C 2p": {"electrons_per_atom": 1.4, "centre_eV": -5.65, "lower_mark_eV": -6.0, "upper_mark_eV": -5.3}, "P 3p": {"electrons_per_atom": 1.1, "centre_eV": -4.66, "lower_mark_eV": -4.9, "upper_mark_eV": -3.4}, "O 2p": {"electrons_per_atom": 5.0, "centre_eV": -2.51, "lower_mark_eV": -6.1, "upper_mark_eV": -0.4}}, "shares_within_0.3_eV_of_the_valence_band_top_percent": {"O 2p": 97, "Ca 3d": 1, "the rest": 1}, "shares_within_0.3_eV_of_the_conduction_band_bottom_percent": {"O 2p": 3, "the rest": 97}, "shares_of_the_highest_filled_state_percent": {"O 2p": 97, "Ca 3d": 2, "the rest": 1}, "shares_of_the_lowest_empty_state_percent": {"O 2p": 1, "the rest": 99}}, "ground_state": {"method": "r²SCAN", "program": "our DFT code", "energy_above_hull_meV_per_atom": 0, "magnetic_order": "none"}, "notes_on_the_results": {"notes": ["The rest of the states lies in shells that aren't named, such as most elements' outer s, or in no orbital, as between the atoms. At the conduction-band bottom it is so large that the named shells are a poor description. Most metals' empty p shells aren't projected on, so their neighbours' counts and shares take in part of that weight.", "The remaining notes are on the crystal's structure and ground state.", "Learned potentials relaxed some other structures of this formula and put them higher, and DFT didn't calculate them, so one may still be lower."]}, "run_times": {"this_property": ["Our DFT code, r²SCAN single point with density of states, 2 runs (26 atoms, 60 k-points, 528-point k-mesh for the density of states): 52 to 74 s each on 16 vCPUs (Intel Xeon).", "Of these, the runs added for the analysis of the shells (methods run: r²SCAN) used 20 vCPU-minutes.", "Of these, the runs added for the analysis of the band edges (methods run: r²SCAN) used 14 vCPU-minutes.", "A calculation may also rest on runs that weren't added for it."]}}